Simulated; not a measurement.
{"formula": "La3AlCrSe7", "space_group": "P1", "property": "phonon spectrum", "method": {"name": "harmonic phonons by finite displacements in r²SCAN+rVV10", "program": "The DFT code for the forces and phonopy 4.13 for the interpolation, with our own scripts for the force constants and sums", "known_error": "In our tests of r²SCAN on magnetic insulators, mostly with a U, the highest optical frequency at Γ, without any longitudinal shift, was typically 1% from the measured one and at worst 35% (17 crystals), and the entropy, which lacks the spins' part, up to 22% too low (4)."}, "notes": ["The force constants are from frozen waves at 8 distinct wavevectors, on a superlattice that is at least 12 Å across.", "The LO–TO splitting is from Born charges and ε∞ found by perturbation theory with PBEsol+U, on the crystal as relaxed in PBEsol+U, with a U of 2.8 eV on Cr, so the longitudinal modes and the highest frequency are less sure than the rest.", "The optical frequencies at Γ are without the shift of the longitudinal modes.", "The sums over the modes are given whether or not the crystal survives to each temperature, and leave out anharmonicity, thermal expansion and the spins' part.", "An instability between the calculated wavevectors could be missed, as could a weak one to a uniform strain.", "The Debye temperature is that of a Debye spectrum with the same mean frequency, and can lie far from the usual one, which rests on the sound waves.", "The dispersion's lines are in the reciprocal axes of the conventional cell, and run from Γ up to the wave that doubles the primitive cell. A point with * is interpolated, which is least sure for the lowest branches, and can make a real mode imaginary. At ζ = 0 the longitudinal modes have their shift for that direction.", "Wavevectors q are in the reciprocal axes of the conventional cell.", "The remaining notes are on the crystal's structure and ground state.", "Without a U, the gap in r²SCAN+rVV10 of a compound with moments on an open d shell can be several times too narrow.", "r²SCAN+rVV10 can choose the wrong magnetic order, or give one to a crystal that really has none."], "caution": "The crystal's structure or ground state is in some doubt; see the notes after the results.", "structure": {"cell": {"a": 6.337, "b": 10.546, "c": 10.553, "alpha": 119.78, "beta": 90.26, "gamma": 90.37}, "sites": [["La", "1a", 0, 0, 0], ["La", "1a", 0, 0.9189, 0.5191], ["La", "1a", 0.0013, 0.521, 0.6042], ["La", "1a", 0.4968, 0.3763, 0.2295], ["La", "1a", 0.4996, 0.7721, 0.1458], ["La", "1a", 0.5015, 0.2922, 0.7494], ["Al", "1a", 0.4161, 0.8149, 0.7072], ["Al", "1a", 0.915, 0.4822, 0.042], ["Cr", "1a", 0.2889, 0.1483, 0.3767], ["Cr", "1a", 0.7908, 0.1494, 0.3763], ["Se", "1a", 0.0209, 0.2403, 0.6146], ["Se", "1a", 0.0426, 0.2878, 0.2833], ["Se", "1a", 0.0593, 0.9105, 0.2322], ["Se", "1a", 0.2723, 0.6677, 0.4683], ["Se", "1a", 0.2741, 0.0535, 0.7996], ["Se", "1a", 0.2739, 0.7249, 0.8562], ["Se", "1a", 0.2847, 0.4789, 0.0397], ["Se", "1a", 0.522, 0.385, 0.5203], ["Se", "1a", 0.5418, 0.0063, 0.4662], ["Se", "1a", 0.5584, 0.0547, 0.1413], ["Se", "1a", 0.7712, 0.2438, 0.954], ["Se", "1a", 0.7729, 0.5751, 0.8951], ["Se", "1a", 0.7738, 0.6281, 0.2805], ["Se", "1a", 0.7858, 0.8127, 0.7065]], "relaxed_in": "r²SCAN+rVV10", "starting_structure": "a guess, made by putting other elements into another crystal's structure, and relaxing or resizing it with learned potentials"}, "values": {"has_imaginary_modes": false, "highest_frequency_cm-1": 403, "optical_frequencies_at_gamma_cm-1": [41, 46, 59, 62, 62, 65, 66, 66, 68, 72, 76, 82, 88, 89, 90, 91, 94, 94, 104, 104, 107, 110, 112, 115, 116, 118, 119, 123, 126, 128, 132, 132, 134, 135, 137, 137, 140, 140, 143, 145, 145, 147, 149, 149, 151, 156, 161, 164, 164, 166, 169, 172, 176, 177, 177, 178, 179, 180, 206, 209, 218, 221, 224, 346, 347, 358, 360, 388, 394], "highest_longitudinal_frequency_at_gamma_cm-1": 397, "frequencies_at_zone_boundary_cm-1": {"q = (1/2, 0, 0)": [28, 43, 45, 46, 52, 54, 57, 59, 61, 62, 75, 76, 78, 80, 90, 92, 92, 93, 95, 96, 97, 97, 101, 101, 103, 107, 109, 110, 113, 115, 118, 119, 121, 122, 129, 133, 134, 135, 138, 143, 144, 148, 148, 149, 150, 154, 156, 159, 160, 161, 165, 165, 168, 169, 172, 173, 176, 178, 180, 180, 196, 204, 211, 211, 217, 219, 351, 352, 356, 356, 403, 403], "q = (0, 1/2, 1/2)": [32, 35, 37, 39, 52, 55, 59, 62, 63, 66, 69, 72, 74, 76, 79, 82, 85, 87, 88, 92, 98, 105, 106, 107, 109, 112, 115, 116, 118, 119, 124, 127, 129, 130, 131, 132, 134, 137, 137, 138, 140, 141, 143, 145, 146, 148, 149, 156, 157, 158, 164, 166, 167, 170, 172, 176, 179, 181, 184, 190, 199, 208, 209, 220, 221, 224, 346, 356, 357, 362, 390, 392], "q = (0, 1/2, 0)": [32, 34, 38, 40, 48, 55, 59, 63, 63, 66, 68, 71, 73, 76, 81, 83, 86, 87, 89, 92, 98, 105, 107, 108, 110, 110, 114, 115, 117, 120, 125, 127, 129, 130, 130, 133, 134, 135, 138, 139, 140, 142, 142, 145, 146, 148, 149, 156, 157, 160, 165, 165, 167, 170, 172, 176, 177, 180, 183, 189, 199, 208, 209, 219, 222, 224, 347, 354, 358, 361, 390, 392], "q = (0, 0, 1/2)": [33, 36, 37, 39, 49, 54, 58, 61, 63, 66, 67, 72, 74, 78, 80, 81, 86, 87, 90, 92, 97, 105, 107, 107, 110, 111, 115, 116, 117, 120, 125, 127, 129, 130, 131, 132, 134, 135, 138, 140, 140, 141, 142, 143, 147, 148, 149, 156, 157, 159, 165, 166, 168, 169, 172, 174, 178, 180, 184, 190, 199, 208, 209, 218, 222, 224, 348, 354, 359, 361, 390, 392], "q = (1/2, 1/2, 0)": [34, 45, 46, 48, 54, 58, 59, 60, 63, 67, 71, 74, 79, 80, 84, 85, 89, 92, 94, 97, 98, 101, 102, 103, 104, 106, 111, 112, 113, 116, 119, 122, 126, 128, 128, 130, 132, 134, 136, 139, 142, 143, 145, 147, 150, 152, 154, 158, 158, 162, 164, 167, 168, 169, 171, 174, 178, 180, 184, 185, 195, 204, 211, 211, 216, 218, 351, 352, 356, 357, 402, 402], "q = (1/2, 0, 1/2)": [34, 43, 45, 50, 54, 57, 59, 61, 67, 68, 71, 74, 76, 81, 83, 85, 89, 94, 94, 97, 99, 101, 102, 103, 104, 105, 109, 112, 113, 116, 122, 123, 125, 127, 128, 130, 133, 134, 137, 139, 142, 144, 145, 145, 150, 153, 155, 156, 159, 161, 164, 167, 168, 170, 171, 172, 180, 180, 183, 185, 196, 204, 211, 211, 216, 218, 352, 352, 356, 357, 402, 402], "q = (1/2, 1/2, 1/2)": [43, 45, 47, 47, 54, 57, 58, 62, 62, 65, 70, 74, 78, 80, 85, 85, 90, 91, 95, 96, 99, 100, 101, 103, 103, 106, 110, 111, 114, 119, 120, 123, 124, 127, 129, 130, 132, 134, 137, 140, 143, 144, 145, 146, 149, 150, 156, 157, 158, 161, 164, 166, 168, 170, 172, 173, 179, 181, 184, 185, 195, 204, 211, 212, 216, 218, 351, 352, 356, 356, 402, 402]}, "dispersion_cm-1": {"(ζ, 0, 0)": {"ζ = 0": [0, 0, 0, 44, 46, 61, 62, 62, 65, 66, 67, 69, 72, 76, 82, 88, 89, 90, 91, 94, 94, 104, 104, 107, 110, 114, 116, 118, 119, 120, 123, 127, 128, 132, 134, 134, 136, 137, 139, 140, 142, 145, 145, 146, 148, 149, 150, 152, 156, 162, 164, 164, 167, 169, 173, 176, 177, 178, 179, 180, 189, 206, 210, 218, 222, 224, 346, 347, 358, 359, 394, 397], "ζ = 1/4*": [26, 29, 43, 44, 50, 52, 53, 56, 66, 67, 70, 74, 75, 79, 83, 87, 88, 91, 92, 95, 99, 103, 104, 106, 109, 110, 114, 115, 116, 119, 120, 123, 125, 128, 130, 131, 133, 136, 137, 141, 142, 145, 147, 148, 150, 152, 154, 155, 159, 162, 164, 165, 168, 169, 173, 175, 176, 178, 179, 181, 190, 208, 211, 213, 219, 222, 348, 350, 357, 358, 398, 401], "ζ = 1/2": [28, 43, 45, 46, 52, 54, 57, 59, 61, 62, 75, 76, 78, 80, 90, 92, 92, 93, 95, 96, 97, 97, 101, 101, 103, 107, 109, 110, 113, 115, 118, 119, 121, 122, 129, 133, 134, 135, 138, 143, 144, 148, 148, 149, 150, 154, 156, 159, 160, 161, 165, 165, 168, 169, 172, 173, 176, 178, 180, 180, 196, 204, 211, 211, 217, 219, 351, 352, 356, 356, 403, 403]}, "(0, ζ, 0)": {"ζ = 0": [0, 0, 0, 41, 46, 59, 62, 62, 65, 66, 67, 68, 72, 76, 83, 88, 89, 90, 91, 94, 96, 104, 104, 109, 110, 113, 115, 116, 119, 122, 123, 126, 128, 132, 133, 135, 136, 137, 137, 140, 140, 144, 145, 145, 147, 149, 149, 151, 156, 161, 164, 164, 166, 172, 175, 176, 177, 178, 179, 180, 201, 206, 209, 219, 222, 224, 347, 355, 358, 360, 388, 394], "ζ = 1/4*": [20, 21, 34, 42, 46, 56, 59, 61, 62, 65, 67, 70, 73, 75, 83, 86, 88, 90, 91, 93, 96, 106, 106, 108, 110, 113, 114, 116, 117, 120, 123, 127, 129, 131, 133, 133, 135, 136, 138, 140, 140, 142, 144, 145, 146, 148, 149, 154, 156, 161, 163, 166, 167, 171, 173, 176, 177, 180, 181, 185, 200, 207, 209, 219, 223, 224, 347, 355, 358, 361, 389, 393], "ζ = 1/2": [32, 34, 38, 40, 48, 55, 59, 63, 63, 66, 68, 71, 73, 76, 81, 83, 86, 87, 89, 92, 98, 105, 107, 108, 110, 110, 114, 115, 117, 120, 125, 127, 129, 130, 130, 133, 134, 135, 138, 139, 140, 142, 142, 145, 146, 148, 149, 156, 157, 160, 165, 165, 167, 170, 172, 176, 177, 180, 183, 189, 199, 208, 209, 219, 222, 224, 347, 354, 358, 361, 390, 392]}, "(0, 0, ζ)": {"ζ = 0": [0, 0, 0, 41, 46, 59, 62, 62, 65, 66, 67, 68, 71, 76, 82, 89, 89, 90, 91, 94, 95, 104, 104, 107, 111, 113, 115, 117, 119, 122, 123, 127, 128, 132, 133, 134, 136, 137, 137, 140, 141, 143, 145, 146, 147, 149, 149, 151, 156, 161, 164, 164, 169, 169, 174, 176, 177, 178, 179, 180, 201, 206, 209, 218, 223, 225, 347, 354, 359, 360, 388, 394], "ζ = 1/4*": [20, 21, 33, 42, 48, 54, 59, 61, 62, 65, 66, 69, 73, 76, 83, 86, 87, 90, 92, 93, 95, 105, 106, 108, 110, 113, 115, 116, 117, 121, 122, 126, 129, 131, 133, 133, 135, 136, 138, 140, 141, 142, 143, 144, 147, 148, 149, 153, 157, 160, 163, 166, 168, 170, 174, 175, 177, 180, 181, 186, 200, 207, 209, 218, 223, 224, 347, 354, 359, 360, 389, 393], "ζ = 1/2": [33, 36, 37, 39, 49, 54, 58, 61, 63, 66, 67, 72, 74, 78, 80, 81, 86, 87, 90, 92, 97, 105, 107, 107, 110, 111, 115, 116, 117, 120, 125, 127, 129, 130, 131, 132, 134, 135, 138, 140, 140, 141, 142, 143, 147, 148, 149, 156, 157, 159, 165, 166, 168, 169, 172, 174, 178, 180, 184, 190, 199, 208, 209, 218, 222, 224, 348, 354, 359, 361, 390, 392]}}, "density_of_states": {"bin_width_cm-1": 25, "percent_of_modes": [0, 6, 11, 12, 15, 19, 14, 7, 7, 0, 0, 0, 0, 1, 5, 2, 1]}, "mean_frequency_cm-1": 145, "mean_frequency_by_element_cm-1": {"La": 103, "Al": 321, "Cr": 163, "Se": 136}, "debye_temperature_of_the_mean_frequency_K": 278, "widest_gap_cm-1": 121, "branch_groups": [{"branches": 66, "range_cm-1": [0, 225], "kinetic_energy_percent": {"Se": 62, "La": 27}}, {"branches": 4, "range_cm-1": [346, 362], "kinetic_energy_percent": {"Al": 81, "Se": 18}}, {"branches": 2, "range_cm-1": [388, 403], "kinetic_energy_percent": {"Al": 84, "Se": 16}}], "zero_point_energy_meV_per_atom": 27.0, "vibrational_free_energy_meV_per_atom": {"50 K": 26, "100 K": 21, "200 K": -2, "298 K": -37, "600 K": -185, "1000 K": -442}, "vibrational_entropy_J_per_K_mol_atoms": {"50 K": 5.2, "100 K": 14.8, "200 K": 28.9, "298 K": 38.1, "600 K": 55.1, "1000 K": 67.7}, "isochoric_heat_capacity_J_per_K_mol_atoms": {"50 K": 9.6, "100 K": 17.6, "200 K": 22.4, "298 K": 23.7, "600 K": 24.6, "1000 K": 24.8}, "isochoric_specific_heat_at_298_K_J_per_g_K": 0.271, "mean_on_site_force_constant_N_per_m": {"La": 103, "Al": 181, "Cr": 90, "Se": 101}, "rms_displacement_along_one_axis_at_298_K_Å": {"La": 0.101, "Al": 0.099, "Cr": 0.1, "Se": 0.103}, "rms_displacement_along_one_axis_at_0_K_Å": {"La": 0.039, "Al": 0.052, "Cr": 0.048, "Se": 0.044}, "rms_displacement_by_axis_at_298_K_Å": {"La": {"a": 0.113, "b": 0.095, "c": 0.095}, "Al": {"a": 0.089, "b": 0.104, "c": 0.104}, "Cr": {"a": 0.102, "b": 0.099, "c": 0.099}, "Se": {"a": 0.11, "b": 0.099, "c": 0.099}}}, "ground_state": {"method": "r²SCAN+rVV10", "program": "dft", "energy_above_hull_meV_per_atom": 0, "magnetic_order": "antiferromagnetic", "kind_of_order_is_decided_in_this_method": false}, "notes_on_the_results": {"notes": ["The zone's boundary is listed only where a wave doubles the cell. The softest mode there has 57% of its kinetic energy on Se and 41% on La. Se moves furthest.", "The forces are those of its calculated antiferromagnetic order at 0 K.", "The remaining notes are on the crystal's structure and ground state.", "The crystal's relaxation began in space group P6_3 with 24 atoms in the primitive cell, and didn't keep that symmetry.", "The magnetic order is undecided, since the lowest states are too close to rank with confidence.", "The gap depends on the order: in r²SCAN+rVV10 and on the same k-points, another state, with a net moment of 4.0 μB per formula unit, has a gap that is 0.33 eV narrower.", "Against the structure on which the magnetic orders were first compared, the lowest one's relaxation shifts atoms by up to 0.13 Å."]}, "run_times": {"this_property": ["r²SCAN+rVV10 single point, 217 runs (48 atoms, 48 k-points, spin-polarised): 2.8 to 9.3 min each on 16 vCPUs, summing to 18 h.", "r²SCAN+rVV10 single point, 432 runs (96 atoms, 24 k-points, spin-polarised): 4.6 to 15 min each on 32 vCPUs, summing to 50 h.", "PBEsol+U single point, 4 runs (48 atoms, spin-polarised): from 47 s (12 k-points) to 4.3 min (4×4×4 k-mesh) on 16 vCPUs, summing to 9.1 min.", "PBEsol+U search for the lowest filling of the orbitals (48 atoms, 4 k-points, spin-polarised, light settings): 3.2 min on 16 vCPUs (AMD EPYC).", "PBEsol+U relaxation (48 atoms, 3×3×3 k-mesh, spin-polarised, 6 steps): 5.2 min on 16 vCPUs (AMD EPYC).", "PBEsol+U single point with band energies, 3 runs (48 atoms, 36 k-points, spin-polarised): from 3.6 min (bands at 30 k-points) to 8.6 min (bands at 121 k-points) on 16 vCPUs (AMD EPYC), summing to 17 min.", "PBEsol+U DFPT permittivity and Born charges with their ground state (48 atoms, 36 k-points, further k-points of its own for the field's response, spin-polarised): 47 min on 16 vCPUs (AMD EPYC).", "phonopy, phonon spectrum and thermal properties from given force constants (24 atoms): 9 s on 4 vCPUs (AMD EPYC).", "phonopy, phonon density of states from given force constants (24 atoms): 5 s on 4 vCPUs (AMD EPYC).", "phonopy, phonon dispersion from given force constants (24 atoms): 3 s on 4 vCPUs (AMD EPYC).", "Together these used 1903 vCPU-hours."]}}